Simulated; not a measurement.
{"formula": "GaSe2", "space_group": "P-1", "property": "electronic permittivity and Born charges", "method": {"name": "HSE06 perturbation theory, with the ions held, on the structure from r²SCAN+rVV10", "program": "dft", "known_error": "In our tests of HSE06 on 19 crystals without moments, the electronic permittivity was typically 2% from the measured one, and at worst 35% too low."}, "notes": ["Those differ slightly, which adds to the error of any difference between the runs, and can by itself fail a check.", "The indices and the reflectance, at normal incidence, hold well below the gap and above the vibrations, and the polarisability is by Clausius and Mossotti's relation. A single permittivity is a mean over directions, and the single index and the reflectance follow from the mean electronic permittivity. The principal indices are listed lowest first, and the birefringence is their spread.", "Tensors have x along a and y in the plane of a and b, and a Born tensor is that of the atom at its site's listed position, with a row for each direction of the field. An element's sites are numbered in the structure's order.", "The structure's stability wasn't tested in HSE06."], "caution": "Some of these results are doubtful; see the notes after them.", "values": {"electronic_permittivity": 6.39, "refractive_index": 2.53, "principal_refractive_indices": [2.346, 2.491, 2.732], "birefringence": 0.386, "reflectance_below_the_gap": 0.188, "electronic_polarisability_Å3_per_formula_unit": 11.8, "electronic_permittivity_tensor": [[6.28, 0.29, 0.4], [0.29, 5.61, 0.18], [0.4, 0.18, 7.28]], "born_charges_e": [{"site": "Ga", "mean": 2.5, "tensor": [[2.9, -0.13, 0.28], [0.02, 1.53, -0.23], [0.09, -0.74, 3.08]]}, {"site": "Se1", "mean": -0.7, "tensor": [[-0.39, 0.16, -0.06], [0.12, -0.46, 0.39], [0.02, 0.7, -1.24]]}, {"site": "Se2", "mean": -1.81, "tensor": [[-2.51, -0.03, -0.22], [-0.13, -1.07, -0.16], [-0.11, 0.04, -1.84]]}]}, "structure": {"cell": {"a": 3.851, "b": 5.271, "c": 7.83, "alpha": 100.43, "beta": 96.9, "gamma": 96.34}, "sites": [["Ga", "2i", 0.2134, 0.5027, 0.3329], ["Se", "2i", 0.1622, 0.6969, 0.0879], ["Se", "2i", 0.3184, 0.779, 0.6308]], "relaxed_in": "r²SCAN+rVV10", "starting_structure": "a calculated one from the Alexandria database"}, "ground_state": {"method": "r²SCAN+rVV10", "program": "dft", "energy_above_hull_meV_per_atom": 89, "magnetic_order": "none"}, "notes_on_the_results": {"notes": ["Light that passes straight through the layers has indices of 2.481 and 2.684, which differ by 0.203.", "Where the gap without exact exchange is narrow or closed, as it is here, HSE06's electronic permittivity can be far off.", "The remaining notes are on the crystal's structure and ground state.", "At its size, the gap in r²SCAN+rVV10 is typically 20 to 40% too narrow, by our tests, and can be under half the real one."]}, "run_times": {"this_property": ["HSE06 single point (6 atoms, 72 k-points): 34 s on 16 vCPUs (AMD EPYC).", "HSE06 DFPT permittivity and Born charges with their ground state (6 atoms, 72 k-points): 14 min on 16 vCPUs (AMD EPYC).", "HSE06 DFPT permittivity and Born charges with their ground state (6 atoms, 216 k-points, 240-point k-mesh for the field's response in a reduced basis, 1,600-point k-mesh for the sum of the electric susceptibility, 3×3×3 k-mesh for the exact exchange in that response): 34 min on 32 vCPUs (AMD EPYC).", "r²SCAN DFPT permittivity and Born charges with their ground state (6 atoms, 72 k-points): 52 s on 16 vCPUs (AMD EPYC).", "r²SCAN DFPT permittivity and Born charges with their ground state (6 atoms, 240 k-points, further k-points of its own for the field's response): 7.4 min on 4 vCPUs (Intel Xeon Platinum 8375C).", "Together these used 23 vCPU-hours."]}}